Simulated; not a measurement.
{"formula": "Mg2Te2O7", "space_group": "Cm", "property": "refractive index and optical absorption", "method": {"name": "r²SCAN by independent particles, moved to HSE06's gap, without excitons, local fields, phonons or spin–orbit coupling", "program": "dft", "known_error": "In our tests on 54 crystals with direct gaps over 1.2 eV, it missed the refractive index measured below the gap by 3% on average, while Abbe numbers were about a quarter too high, and absorption near the edge was often only half the measured."}, "notes": ["If p, d or f levels of Te form a band edge, spin–orbit coupling mixes them, which can brighten a weak or forbidden transition, though not one that parity forbids.", "Coordinates of k are in the reciprocal axes of the conventional cell.", "The remaining notes are on the crystal's structure and ground state.", "The gap in r²SCAN is typically 20 to 30% too narrow, by our tests."], "values": {"refractive_index_at_long_wavelengths": 1.87, "electronic_permittivity": 3.49, "refractive_index_at_589_nm": 1.91, "refractive_index_at_589_nm_by_polarisation": {"nearly perpendicular to the ab plane": 1.84, "along b": 1.9, "at 4° from a": 1.98}, "birefringence_at_long_wavelengths": 0.124, "birefringence_at_589_nm": 0.139, "abbe_number": 32, "onset_of_direct_absorption_at_1_per_μm_eV": 4.72, "onset_above_band_gap_eV": 0.23, "onset_of_direct_absorption_at_10_per_μm_eV": 4.84, "direct_absorption_at_589_nm_per_μm": 0, "efficiency_of_an_ideal_solar_cell_0.5_μm_thick_by_direct_absorption_percent": 0.0}, "structure": {"cell": {"a": 6.773, "b": 8.132, "c": 5.298, "beta": 96.07}, "sites": [["Mg", "4b", 0, 0.1984, 0], ["Te", "2a", 0.2654, 0, 0.567], ["Te", "2a", 0.7218, 0, 0.371], ["O", "2a", 0.0524, 0, 0.3054], ["O", "2a", 0.0801, 0, 0.8094], ["O", "2a", 0.4293, 0, 0.2801], ["O", "4b", 0.2349, 0.3285, 0.1356], ["O", "4b", 0.386, 0.1922, 0.6793]], "relaxed_in": "r²SCAN", "starting_structure": "a calculated one from the Alexandria database"}, "ground_state": {"method": "r²SCAN", "program": "dft", "energy_above_hull_meV_per_atom": 59, "magnetic_order": "none"}, "notes_on_the_results": {"notes": ["Every transition is moved up by 0.98 eV, which makes the least direct gap 4.72 eV, as in HSE06. The band gap in HSE06 is 4.49 eV, and without phonons nothing is absorbed between the two.", "The transition across r²SCAN's least direct gap, at the zone-boundary point k = (0.5, 0.5, 0), is weak: its Kane energy 2|p|²/m is 0.88 eV, as a mean over polarisations. The first transition at that point whose mean Kane energy is 1 eV or more lies 0.69 eV higher.", "The polarisations' onsets lie close together: their spread, from where one reaches 1 per μm to where all do, is 0.07 eV.", "Up to 12 eV, the mean ε₂, smoothed, has peaks of 1.9 at 5.6 eV, 4.3 at 7.1 eV and 4.5 at 10.3 eV.", "The onsets share the error of HSE06's gap. In our tests on crystals other than halides to which it gave 4 to 6 eV, HSE06 missed 14 measured band gaps by 0.4 eV on average, nearly always too narrow, and 28 edges of absorption by as much, either way."]}, "run_times": {"this_property": ["HSE06 single point with band energies (11 atoms, 42 k-points, bands at 4 k-points): 19 s on 16 vCPUs (AMD EPYC).", "r²SCAN single point with independent-particle optics, 2 runs (11 atoms, 120 k-points): 20 s (1 k-point for the optics, 20 empty bands) and 6.1 min (33 empty bands) on 4 vCPUs (AMD EPYC).", "Together these used 31 vCPU-minutes."]}}